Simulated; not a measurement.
{"formula": "SrMg9Pd2", "space_group": "I4_1/amd", "property": "electric field gradients and quadrupole couplings", "method": {"name": "r²SCAN", "program": "our DFT code", "known_error": "In our tests on 74 crystals, 83 quadrupole couplings of various elements lay typically 10% from the measured ones, and within 25% four times in five, though small ones can be far off."}, "notes": ["The gradients are for atoms at rest. Vzz is the tensor's principal value of largest size. A coupling is the size of eQVzz/h, for the isotope's tabulated quadrupole moment Q (Stone, IAEA, INDC(NDS)-0833, 2021). A site's number counts its element's sites in the structure's order.", "The gradient at Pd is what is left of large parts that cancel. In our repeats of gradients over 0.3 × 10²¹ V/m² that passed our other checks, our DFT code's and VASP's sizes differed by over a quarter at 3 of 36 sites of Pd and 12 of 55 of Pt."], "caution": "Some of these results are doubtful; see the notes after them.", "values": {"sites": {"Sr": {"Vzz_1e21_V_per_m2": -1.22, "asymmetry": 0.0, "isotope": "87Sr", "quadrupole_coupling_size_MHz": 9.0, "highest_NQR_line_MHz": 1.5}, "Mg1": {"Vzz_1e21_V_per_m2": 0.82, "asymmetry": 0.0, "Vzz_axis": "along c", "isotope": "25Mg", "quadrupole_coupling_size_MHz": 3.95, "highest_NQR_line_MHz": 1.19}, "Mg2": {"Vzz_1e21_V_per_m2": -0.86, "asymmetry": 0.71, "Vzz_axis": "towards a neighbouring Mg", "isotope": "25Mg", "quadrupole_coupling_size_MHz": 4.12, "highest_NQR_line_MHz": 1.14}, "Pd": {"Vzz_1e21_V_per_m2": -2.07, "asymmetry": 0.1, "isotope": "105Pd", "quadrupole_coupling_size_MHz": 33.0, "highest_NQR_line_MHz": 9.87}}}, "structure": {"origin_choice": 2, "cell": {"a": 11.796, "c": 7.693}, "sites": [["Sr", "4a", 0, 0.75, 0.125], ["Mg", "4b", 0, 0.25, 0.375], ["Mg", "32i", 0.1235, 0.0514, 0.1948], ["Pd", "8d", 0, 0, 0.5]], "relaxed_in": "r²SCAN", "starting_structure": "a calculated one from the Alexandria database"}, "ground_state": {"method": "r²SCAN", "program": "our DFT code", "energy_above_hull_meV_per_atom": 25, "magnetic_order": "none"}, "notes_on_the_results": {"notes": ["At Sr and Pd, a coarser mesh of k-points may change the gradient by up to a quarter, or by 0.04 × 10²¹ V/m² where it is small."]}, "run_times": {"this_property": ["Our DFT code, r²SCAN single point with electric field gradients, 2 runs (24 atoms): 12 s (180 k-points) and 24 s (360 k-points) on 16 vCPUs."]}}